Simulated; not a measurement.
{"formula": "La4YMg", "space_group": "P4/mmm", "property": "orbital make-up of the electronic states", "method": {"name": "r²SCAN, with Löwdin's projections of the states", "program": "our DFT code", "known_error": "In our tests on 61 crystals, our DFT code and VASP agreed within 0.05 eV on a centre and 1 point on a share nine times in ten, but another choice of orbitals often changes a share by 10 to 60% of itself, and typically moves a centre by 0.1 eV, or by 0.3 for an early metal's d and 0.7 for a metal's p."}, "notes": ["Our DFT code projects the states on free atoms' orbitals, made orthogonal by Löwdin's method, and our own script averages over energy, so counts and shares are approximate.", "A shell's centre is the mean energy of the middle 80% of its filled states, over all its element's atoms, and its marks are the means around their 10% and 90% points. Its count includes its share of the bonds, so a formally empty shell has one too.", "Energies are from the Fermi level, and states are counted down to −12 eV, or −17 for La 5d and Y 4d. A shell may have gaps between its marks, so its centre is a mean and needn't be a level. Weight in a distant band can pull a mark far out, and the centre too.", "Densities of states are of both spins, and are converged to about 5%, except beside narrow peaks and in dips. Those at the Fermi level are averaged over about 0.1 eV, so beside a steep edge they take in its tail.", "The rest of the states lies in shells that aren't named, such as most elements' outer s, or in no orbital, as between the atoms. Most metals' empty p shells aren't projected on, so their neighbours' counts and shares take in part of that weight.", "The d shells of La and Y are wide enough to take in part of the neighbours' states, so their weight in the filled states and at the Fermi level can be too high.", "The f shell of La is empty in the free atom, so its count is mixed in from other states, and its weight in the filled states and at the Fermi level depends much on the projection.", "The remaining notes are on the crystal's structure and ground state.", "r²SCAN can give a metal moments that are too large, or that the real one lacks, and can choose the wrong order."], "values": {"filled_shells": {"La 5d": {"electrons_per_atom": 2.4, "centre_eV": -0.94, "lower_mark_eV": -2.1, "upper_mark_eV": -0.2}, "La 4f": {"electrons_per_atom": 0.1, "centre_eV": -0.63, "lower_mark_eV": -1.4, "upper_mark_eV": -0.1}, "Y 4d": {"electrons_per_atom": 1.8, "centre_eV": -0.85, "lower_mark_eV": -1.7, "upper_mark_eV": -0.2}}, "states_at_the_fermi_level_per_eV_per_atom": 0.89, "mean_states_per_eV_per_atom_in_ranges_from_the_fermi_level": {"−1.5 to 0 eV": 1.33, "−0.3 to 0 eV": 1.0, "0 to 0.3 eV": 0.95, "0 to 1.5 eV": 1.47}, "shares_at_the_fermi_level_percent": {"La 5d": 65, "Y 4d": 14, "La 4f": 7, "the rest": 14}, "states_at_the_fermi_level_per_eV_per_atom_of_its_element": {"La 5d": 0.86, "La 4f": 0.09, "Y 4d": 0.75}}, "structure": {"cell": {"a": 3.804, "c": 14.633}, "sites": [["La", "2g", 0, 0, 0.3509], ["La", "2h", 0.5, 0.5, 0.1765], ["Y", "1a", 0, 0, 0], ["Mg", "1d", 0.5, 0.5, 0.5]], "relaxed_in": "r²SCAN", "starting_structure": "a calculated one from the Alexandria database"}, "ground_state": {"method": "r²SCAN", "program": "our DFT code", "energy_above_hull_meV_per_atom": 25, "magnetic_order": "ferromagnetic"}, "notes_on_the_results": {"notes": ["Within 1.5 eV of the Fermi level the density of states, per eV and atom and averaged over about 0.1 eV, is highest (2.49) at the upper end of that range. Within 1.5 eV of the Fermi level it is lowest (0.89) at the Fermi level."]}, "run_times": {"this_property": ["Our DFT code, r²SCAN single point with density of states, 2 runs (6 atoms, 243 k-points, 1,445-point k-mesh for the density of states, spin-polarised): 26 to 34 s each on 16 vCPUs (AMD EPYC)."]}}